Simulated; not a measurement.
{"formula": "Sc5Ni2Te2", "space_group": "Pnma", "property": "magnetic ground state among collinear orders", "method": {"name": "r²SCAN", "program": "dft", "known_error": "On metals of V to Ni other than oxides and halides in our tests, it told rightly whether a magnet has a net moment or is an antiferromagnet in 82 of 96, made strong magnets' net moments 14% too large on average, and gave moments to 13 of 22 that have no magnetic order. Its competing phases and elements may have used any of our builds. Put on one zero, their energies agreed within 0.13 meV per atom in nine of ten, but about one magnetic run in fifty ended in another state."}, "notes": ["The values leave out spin–orbit coupling."], "structure": {"cell": {"a": 17.889, "b": 3.962, "c": 10.636}, "sites": [["Sc", "4c", 0.0192, 0.25, 0.1771], ["Sc", "4c", 0.1332, 0.25, 0.803], ["Sc", "4c", 0.2263, 0.25, 0.4793], ["Sc", "4c", 0.349, 0.25, 0.7843], ["Sc", "4c", 0.4281, 0.25, 0.0581], ["Ni", "4c", 0.0068, 0.25, 0.6744], ["Ni", "4c", 0.0844, 0.25, 0.3968], ["Te", "4c", 0.2676, 0.25, 0.1912], ["Te", "4c", 0.393, 0.25, 0.5096]], "relaxed_in": "r²SCAN", "starting_structure": "a calculated one from the Materials Project"}, "values": {"magnetic_order": "none", "kind_of_order_is_decided_in_this_method": true, "net_moment_μB_per_formula_unit": 0.0}, "ground_state": {"method": "r²SCAN", "program": "dft", "energy_above_hull_meV_per_atom": 0}, "notes_on_the_results": {"notes": ["No lower state came from starting with parallel or opposed spins."]}}